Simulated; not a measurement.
{"formula": "Cu6MnCm4S10", "space_group": "P-1", "property": "relaxed structure and formation energy", "method": {"name": "r²SCAN", "program": "dft", "known_error": "On compounds of Pa to Cm in our tests, with or without rVV10, it missed over 50 measured formation enthalpies by 0.07 to 0.08 eV per atom and 147 volumes by 2.2% on average."}, "notes": ["DFT took every step of the relaxation. No distortion of lower symmetry was looked for, except any that an order of spins or orbitals brings, so the crystal may be unstable against one.", "The values with spin–orbit coupling rest on a further run, with no atom moved and the spins started along c. All the others leave it out. With Pa to Cm we haven't tested the coupling's effect on the formation energy against measurement, and it can differ much between functionals and between programs.", "The hull is built from a list of measured and predicted phases of these elements, in the same method. Most of those were relaxed by a learned potential and then loosely by DFT, which in a few left the potential's cell as it was.", "In our tests the cohesive energies of 22 transition metals missed by 0.4 eV per atom on average, and a compound carries its elements' errors in proportion.", "In our tests the cohesive energies of Th to Cm missed by up to 1 eV per atom.", "The density takes Cm's mass number as 247.", "A label such as Cu1 counts that element's sites, in the structure's order.", "Our list of phases has no other structure of this formula, so none was compared.", "Nearly all the compounds of Cm from which the hull is built are copies of like elements' compounds, so a missing competing phase is likelier than usual.", "Curium has no stable isotope, so this crystal is radioactive.", "Its gap is called direct or indirect in the zone of the magnetic cell, which is twice as large as the crystal's primitive cell and folds its bands.", "r²SCAN can choose the wrong magnetic order, or give one to a crystal that really has none."], "caution": "Some of these results are doubtful; see the notes after them.", "values": {"formation_energy_eV_per_atom": -1.296, "energy_above_hull_meV_per_atom": 12, "cohesive_energy_eV_per_atom": 4.69, "band_gap_eV": 1.61, "gap_is_direct": false, "least_direct_gap_eV": 1.69, "density_g_per_cm3": 7.5, "volume_Å3_per_atom": 18.41, "magnetic_order": "antiferromagnetic", "kind_of_order_is_decided_in_this_method": true, "net_moment_μB_per_formula_unit": 0.0, "formation_energy_with_spin_orbit_eV_per_atom": -1.281, "band_gap_with_spin_orbit_eV": 1.54, "dimensions_of_bonding": 3, "is_polar": false, "nearest_neighbours_Å": {"Cu–S": 2.25, "Mn–S": 2.54, "Cm–S": 2.81}, "neighbours": {"Cu1 and Cu3": "4 S at 2.31 to 2.43 Å and 1 Cu at 2.51 to 2.55 Å [CuS₄ tetrahedron, angles 101 to 119°]", "Cu2": "4 S at 2.25 to 2.36 Å and 1 Cu at 2.51 Å [CuS₄ tetrahedron, angles 102 to 118°]", "Mn": "6 S (2 at 2.54, 2 at 2.65 and 2 at 2.68 Å) [MnS₆ octahedron]", "Cm1 and Cm2": "7 S at 2.81 to 3.07 Å", "S1": "3 Cu (1 at 2.36, 1 at 2.39 and 1 at 2.40 Å), 1 Mn at 2.54 Å and 2 Cm at 2.85 and 2.87 Å", "S2": "3 Cu (2 at 2.32 and 1 at 2.43 Å) and 3 Cm (1 at 2.84, 1 at 2.88 and 1 at 3.04 Å)", "S3": "3 Cu (1 at 2.34, 1 at 2.35 and 1 at 2.36 Å), 1 Mn at 2.65 Å and 2 Cm at 2.82 and 2.92 Å", "S4": "2 Cu at 2.25 and 2.31 Å (112° apart), 1 Mn at 2.68 Å and 3 Cm (1 at 2.81, 1 at 2.94 and 1 at 3.07 Å)", "S5": "1 Cu at 2.31 Å and 4 Cm (2 at 2.83, 1 at 2.85 and 1 at 2.92 Å)"}, "shortest_distances_of_other_pairs_Å": {"Cu–Mn": 3.2, "Cu–Cm": 3.21, "Mn–Cm": 3.85}, "lowest_mixture_of_other_formulas": [{"formula": "CuCmS2", "space_group": "P2_1/c", "share_of_atoms": 0.762, "formation_energy_eV_per_atom": -1.534, "structure_is_by_analogy": true}, {"formula": "Cu3S2", "space_group": "P-42_1m", "share_of_atoms": 0.119, "formation_energy_eV_per_atom": -0.267, "structure_is_by_analogy": true}, {"formula": "MnS", "space_group": "F-43m", "share_of_atoms": 0.095, "formation_energy_eV_per_atom": -1.12, "structure_is_from": "the Materials Project"}, {"formula": "Cu", "share_of_atoms": 0.024}], "energy_above_that_mixture_meV_per_atom": 12}, "structure": {"cell": {"a": 6.497, "b": 7.134, "c": 8.713, "alpha": 83.75, "beta": 74.45, "gamma": 89.92}, "sites": [["Cu", "2i", 0.0638, 0.8417, 0.5507], ["Cu", "2i", 0.1558, 0.3987, 0.0728], ["Cu", "2i", 0.278, 0.6966, 0.1555], ["Mn", "1a", 0, 0, 0], ["Cm", "2i", 0.2255, 0.4283, 0.6692], ["Cm", "2i", 0.4339, 0.0887, 0.2551], ["S", "2i", 0.0291, 0.9094, 0.2829], ["S", "2i", 0.1781, 0.4064, 0.3339], ["S", "2i", 0.1986, 0.69, 0.909], ["S", "2i", 0.369, 0.2005, 0.9217], ["S", "2i", 0.4208, 0.7716, 0.4999]], "relaxed_in": "r²SCAN", "before_relaxation": {"source": "a guess, made by putting other elements into another crystal's structure, with its cell estimated from like compounds, by learned potentials and a fit to DFT's volumes", "space_group": "P-1", "cell": {"a": 6.467, "b": 7.164, "c": 8.675, "alpha": 83.63, "beta": 74.25, "gamma": 89.91}, "sites": [["Cu", "2i", 0.0638, 0.8386, 0.5481], ["Cu", "2i", 0.1601, 0.4025, 0.0717], ["Cu", "2i", 0.2769, 0.7068, 0.1537], ["Mn", "1a", 0, 0, 0], ["Cm", "2i", 0.2263, 0.4278, 0.673], ["Cm", "2i", 0.4317, 0.089, 0.2564], ["S", "2i", 0.0244, 0.9117, 0.2832], ["S", "2i", 0.177, 0.4081, 0.3335], ["S", "2i", 0.193, 0.6925, 0.9104], ["S", "2i", 0.368, 0.1985, 0.925], ["S", "2i", 0.4201, 0.7707, 0.4994]]}}, "notes_on_the_results": {"notes": ["Through its 4 S, Cu1 shares edges with 1 Cu and 4 Cm, and corners with 4 Cu (Cu–S–Cu 96 to 151°), 2 Mn and 3 Cm. Through its 4 S, Cu2 shares edges with 2 Cu, 1 Mn and 3 Cm, and corners with 3 Cu (Cu–S–Cu 96 to 115°), 1 Mn and 4 Cm. Through its 4 S, Cu3 shares edges with 1 Cu, 1 Mn and 3 Cm, and corners with 5 Cu (Cu–S–Cu 99 to 151°), 1 Mn and 4 Cm. Through its 6 S, Mn shares edges with 4 Cu and 6 Cm, and corners with 8 Cu and 2 Cm. Through its 7 S, Cm1 shares edges with 5 Cu, 1 Mn and 5 Cm, and corners with 6 Cu, 1 Mn and 4 Cm. Through its 7 S, Cm2 shares edges with 5 Cu, 2 Mn and 5 Cm, and corners with 5 Cu and 4 Cm.", "The formation energy is relative to fcc Cu, antiferromagnetic δ-Mn (lower in r²SCAN than its usual form), antiferromagnetic distorted double hcp Cm and orthorhombic S₈.", "The MnS in the mixture lies 45 meV per atom below its usual form, which is in space group Fm-3m (COD 9008675).", "The relaxed crystal is itself among the listed phases, one built by analogy with a form of La₄Cu₆MnS₁₀.", "Without a U, the gap in r²SCAN of a compound with moments on an open d shell can be several times too narrow."]}, "run_times": {"relaxation_and_ground_state": ["r²SCAN single point, 48 runs (spin-polarised): from 17 s (21 atoms, 32 k-points, light settings) to 5.2 min (21 atoms, 120 k-points) on 16 vCPUs, summing to 69 min.", "r²SCAN relaxation (21 atoms, 30 k-points, spin-polarised, 7 steps): 2.6 min on 16 vCPUs (Intel Xeon).", "r²SCAN single point with band energies, 3 runs (42 atoms, spin-polarised): from 1.7 min (12 k-points, bands at 10 k-points) to 8.2 min (60 k-points, bands at 62 k-points) on 16 vCPUs (Intel Xeon), summing to 17 min.", "r²SCAN+SOC single point with band energies (42 atoms, 12 k-points, bands at 10 k-points): 23 min on 16 vCPUs (Intel Xeon).", "Together these used 30 vCPU-hours."]}}